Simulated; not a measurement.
{"formula": "Ac2ScMoO6", "space_group": "P2_1/c", "property": "refractive index and optical absorption", "method": {"name": "r²SCAN+U by independent particles, moved to HSE06's gap, without excitons, local fields, phonons or spin–orbit coupling", "program": "dft", "known_error": "We have no test on magnets, and in our tests on 54 other crystals with direct gaps over 1.2 eV, it missed the refractive index measured below the gap by 3% on average."}, "notes": ["In a magnet one shift for all transitions is crude, and those within an ion's own shell, which colour many such crystals, are missing.", "Spin–orbit coupling, which is left out, may change the gap and this spectrum.", "The onsets share the error of HSE06's gap. In our one test on a magnet of a 4d or 5d metal HSE06's gap was about 2 eV wider than the measured one, and in 44 magnetic insulators of 3d metals it missed by 0.7 eV on average.", "Coordinates of k are in the reciprocal axes of the conventional cell.", "The remaining notes are on the crystal's structure and ground state.", "The gap in r²SCAN+U may be too narrow, but a U on Mo or W can also open a gap in a crystal that is really a metal.", "r²SCAN+U can choose the wrong magnetic order, or give one to a crystal that really has none."], "caution": "Some of these results are doubtful; see the notes after them.", "structure": {"cell": {"a": 5.816, "b": 5.851, "c": 10.067, "beta": 125.18}, "sites": [["Sc", "2a", 0, 0, 0], ["Ac", "4e", 0.243, 0.0342, 0.7502], ["Mo", "2d", 0.5, 0, 0.5], ["O", "4e", 0.1673, 0.2149, 0.4562], ["O", "4e", 0.2428, 0.7114, 0.458], ["O", "4e", 0.3276, 0.0218, 0.2478]], "relaxed_in": "r²SCAN+U (U = 2.7 eV on Mo)", "starting_structure": "a calculated one from the Alexandria database"}, "values": {"refractive_index_at_long_wavelengths": 2.21, "electronic_permittivity": 4.9, "refractive_index_at_589_nm": 2.29, "birefringence_at_long_wavelengths": 0.011, "birefringence_at_589_nm": 0.009, "abbe_number": 21, "onset_of_direct_absorption_at_1_per_μm_eV": 3.29, "onset_above_band_gap_eV": 0.51, "onset_of_direct_absorption_at_10_per_μm_eV": 3.54, "direct_absorption_at_589_nm_per_μm": 0, "efficiency_of_an_ideal_solar_cell_0.5_μm_thick_by_direct_absorption_percent": 2.3}, "ground_state": {"method": "r²SCAN+U", "program": "dft", "energy_above_hull_meV_per_atom": 0, "magnetic_order": "antiferromagnetic"}, "notes_on_the_results": {"notes": ["Every transition is moved down by 0.22 eV, which makes the least direct gap 3.01 eV, as in HSE06. The band gap in HSE06 is 2.78 eV, and without phonons nothing is absorbed between the two.", "The transition across r²SCAN+U's least direct gap, at the zone-boundary point k = (0, 0, 0.5), is weak: its Kane energy 2|p|²/m is 0.03 eV, as a mean over polarisations. The first transition at that point whose mean Kane energy is 1 eV or more lies 2.03 eV higher.", "Some polarisation reaches 1 per μm at 3.19 eV, and at 3.34 eV all of them do, a spread of 0.14 eV. The first polarisation lies nearly perpendicular to the ab plane and the last along b, 90° apart.", "Up to 10 eV, the mean ε₂, smoothed by 0.1 eV, has peaks of 1.4 at 3.7 eV and 7.0 at 7.6 eV.", "Sunlight (AM1.5G) offers 3.3 mA/cm² above the band gap of 2.78 eV, of which a film 500 nm thick on a mirror, with no reflection at its front, absorbs 1.0 by direct transitions. With only the radiative loss of a perfect absorber with that gap, a film's efficiency would be 2.3%.", "HSE06 can hold up moments and open a false gap in a compound of a 4d or 5d metal that is really a metal, as many ruthenates and molybdates are."]}, "run_times": {"this_property": ["HSE06 single point with band energies (20 atoms, 24 k-points, bands at 6 k-points, spin-polarised): 65 s on 32 vCPUs (Intel Xeon).", "PBEsol+U single point (20 atoms, 8 k-points, spin-polarised): 25 s on 4 vCPUs (Intel Xeon).", "HSE06 single point (20 atoms, 24 k-points, spin-polarised): 63 s on 16 vCPUs (Intel Xeon).", "r²SCAN+U single point with independent-particle optics, 2 runs (20 atoms, 150 k-points, spin-polarised): 1.8 min (1 k-point for the optics, 100 empty bands) and 91 min (129 empty bands, k·p interpolation between the k-points) on 16 vCPUs (Intel Xeon).", "Together these used 26 vCPU-hours."]}}